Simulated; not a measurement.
{"formula": "C15H11Cl2NOS", "space_group": "P-1", "property": "orbital make-up of the electronic states", "method": {"name": "r²SCAN+rVV10, with Löwdin's projections of the states", "program": "our DFT code", "known_error": "In our tests on 61 crystals, our DFT code and VASP agreed within 0.05 eV on a centre and 1 point on a share nine times in ten, but another choice of orbitals often changes a share by 10 to 60% of itself, and typically moves a centre by 0.1 eV, or by 0.3 for an early metal's d and 0.7 for a metal's p."}, "notes": ["Our DFT code projects the states on free atoms' orbitals, made orthogonal by Löwdin's method, and our own script averages over energy, so counts and shares are approximate.", "A shell's centre is the mean energy of the middle 80% of its filled states, over all its element's atoms, and its marks are the means around their 10% and 90% points. Its count includes its share of the bonds, so a formally empty shell has one too.", "Energies are from the valence-band top, and states are counted down to −12 eV. A shell may have gaps between its marks, so its centre is a mean and needn't be a level. Weight in a distant band can pull a mark far out, and the centre too.", "The shares of the highest filled and the lowest empty state are means over any states that are degenerate with them. Those within 0.3 eV can differ, since a flatter band nearby can outweigh that state.", "The rest of the states lies in shells that aren't named, such as most elements' outer s, or in no orbital, as between the atoms.", "The remaining notes are on the crystal's structure and ground state.", "In a crystal of molecules, the gap in r²SCAN+rVV10 was typically 35 to 45% narrower than by G₀W₀ in our tests."], "caution": "Some of these results are doubtful; see the notes after them.", "values": {"filled_shells": {"C 2p": {"electrons_per_atom": 2.7, "centre_eV": -5.1, "lower_mark_eV": -9.6, "upper_mark_eV": -1.1}, "H 1s": {"electrons_per_atom": 0.7, "centre_eV": -5.94, "lower_mark_eV": -10.0, "upper_mark_eV": -3.2}, "O 2p": {"electrons_per_atom": 4.6, "centre_eV": -3.47, "lower_mark_eV": -6.9, "upper_mark_eV": -0.8}, "N 2p": {"electrons_per_atom": 3.3, "centre_eV": -5.71, "lower_mark_eV": -10.7, "upper_mark_eV": -0.7}, "S 3p": {"electrons_per_atom": 4.0, "centre_eV": -2.22, "lower_mark_eV": -5.9, "upper_mark_eV": -0.1}, "Cl 3p": {"electrons_per_atom": 5.1, "centre_eV": -3.3, "lower_mark_eV": -6.6, "upper_mark_eV": -1.6}}, "shares_within_0.3_eV_of_the_valence_band_top_percent": {"S 3p": 47, "C 2p": 29, "N 2p": 6, "O 2p": 6, "Cl 3p": 6, "H 1s": 4, "the rest": 2}, "shares_within_0.3_eV_of_the_conduction_band_bottom_percent": {"C 2p": 81, "O 2p": 4, "S 3p": 2, "Cl 3p": 2, "H 1s": 2, "N 2p": 1, "the rest": 9}, "shares_of_the_highest_filled_state_percent": {"S 3p": 39, "C 2p": 36, "Cl 3p": 8, "N 2p": 7, "O 2p": 7, "H 1s": 1, "the rest": 1}, "shares_of_the_lowest_empty_state_percent": {"C 2p": 80, "O 2p": 4, "S 3p": 3, "H 1s": 2, "Cl 3p": 2, "the rest": 9}}, "structure": {"cell": {"a": 7.839, "b": 9.226, "c": 9.85, "alpha": 89.14, "beta": 76.49, "gamma": 73.07}, "sites": [["C", "2i", 0.0124, 0.1909, 0.2909], ["C", "2i", 0.0688, 0.709, 0.9308], ["C", "2i", 0.0919, 0.7448, 0.0611], ["C", "2i", 0.1535, 0.5625, 0.87], ["C", "2i", 0.183, 0.7853, 0.6302], ["C", "2i", 0.1947, 0.6342, 0.131], ["C", "2i", 0.205, 0.0798, 0.0665], ["C", "2i", 0.2571, 0.4515, 0.9392], ["C", "2i", 0.259, 0.6827, 0.5145], ["C", "2i", 0.2755, 0.4883, 0.07], ["C", "2i", 0.2864, 0.8709, 0.668], ["C", "2i", 0.3098, 0.9826, 0.1622], ["C", "2i", 0.437, 0.665, 0.4359], ["C", "2i", 0.4643, 0.8535, 0.5919], ["C", "2i", 0.4622, 0.2496, 0.5232], ["H", "2i", 0.028, 0.8578, 0.1099], ["H", "2i", 0.0637, 0.2809, 0.3217], ["H", "2i", 0.1362, 0.5319, 0.7697], ["H", "2i", 0.1793, 0.6149, 0.4854], ["H", "2i", 0.2108, 0.6625, 0.2327], ["H", "2i", 0.2291, 0.9515, 0.7575], ["H", "2i", 0.3169, 0.3365, 0.8933], ["H", "2i", 0.3542, 0.8645, 0.1226], ["H", "2i", 0.4328, 0.0167, 0.1597], ["H", "2i", 0.4531, 0.0812, 0.3802], ["H", "2i", 0.4971, 0.5837, 0.3469], ["O", "2i", 0.2631, 0.0709, 0.9398], ["N", "2i", 0.0421, 0.1797, 0.1383], ["S", "2i", 0.1549, 0.0074, 0.3329], ["Cl", "2i", 0.2373, 0.2719, 0.6161], ["Cl", "2i", 0.3999, 0.3499, 0.1609]], "relaxed_in": "r²SCAN+rVV10", "starting_structure": "a measured one from the Crystallography Open Database"}, "ground_state": {"method": "r²SCAN+rVV10", "program": "our DFT code", "energy_above_hull_meV_per_atom": 249, "magnetic_order": "none"}, "notes_on_the_results": {"notes": ["What a shell has below the lowest energy that is counted, as in the 2s bands of N, O and F, is left out, so its count can be short. That limit may run through a band here, so the marks and centres of H 1s and N 2p may depend on it.", "The remaining notes are on the crystal's structure and ground state.", "Its volume ends 6% smaller than in the measured structure from which it began. The calculation leaves out thermal and zero-point expansion."]}, "run_times": {"this_property": ["Our DFT code, r²SCAN+rVV10 single point with density of states (62 atoms, 36 k-points, 336-point k-mesh for the density of states): 2.6 min on 16 vCPUs (AMD EPYC)."]}}